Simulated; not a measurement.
{"property": "formation energy and charge levels of a defect in a 2D semiconductor or insulator", "host": "monolayer WS₂ (2H) under 4% biaxial tension", "formula": "WS2", "defect": "Cr on a site of W", "symbol": "Cr_W", "series": ["Atoms on a site of W, in monolayer WS₂ under 4% biaxial tension, with what is put in changing", "Cr_W in monolayer WS₂, with the biaxial strain changing"], "method": "Plane-wave PAW DFT in our DFT code, on a free-standing monolayer that repeats only in its plane, with no symmetry and no vibrations. r²SCAN+rVV10 made 70 rough relaxations in a cell of 48 sites at one k-point, from different sites, remade bonds, random moves and net spins, and from the lowest neutral shapes among 120 relaxations in a learned potential. The search had no starts from the learned potential PET-MAD. In 3,051 other cases its starts gave a neutral form over 0.1 eV (4% of a typical gap) below the other first starts' in 1.0%, and such a form of another defect in 2.4%. That test covered only neutral states. r²SCAN+rVV10 relaxed the lowest few at each charge in the main cell of 108 sites at Γ, and HSE06, which has no dispersion here, relaxed the lowest few of those, and each charge's shape at the next. r²SCAN+rVV10 also tried HSE06's lowest. rev-vdW-DF2 relaxed only r²SCAN+rVV10's lowest, or failing that HSE06's. Each of these three functionals has its own lattice, which is strained and held. Forces were brought under 0.025 eV/Å. The charges from −2 to +2 were tried. The screened hybrid is a single point on HSE06's structure. It is r²SCAN with a share of exact exchange that follows the sheet's calculated screening, from 6% at short range to 100% at long range. Spin–orbit coupling is only in the values that name it, which are single points with any moment along the normal. Each listed charge's lowest state in the main cell was tested by our DFT code's search for lower electronic states. A charged cell is corrected to a lone defect by our own form of the dielectric-slab correction (after Komsa and others, Phys. Rev. X 4, 031044), with r²SCAN+rVV10's static polarisabilities and the far atoms' potentials.", "lab_check_and_known_error": "This kind missed its lab check for levels, sites and ionisation energies, and passed it for the type of doping. The levels were measured by tunnelling in Mo and W dichalcogenides on substrates, while these sheets are free, and are themselves uncertain by 0.1 to 0.35 eV. With spin–orbit shifts added, HSE06's one-electron levels missed 21 measured depths by 0.30 eV on average (14% of the gap, against a mark of 10%), mostly by being shallower, and ordered 87% of clearly different pairs rightly. Its charge transition levels missed 12 by 0.29 eV (15%), the screened hybrid's by 0.27 (14%), and both ordered only 55% rightly. HSE06 had the measured type of doping in 24 of 26 cases, and the site, shape or spin in 10 of 14, some of them measured on thicker crystals, and two hosts' ionisation energies missed by 3% on average. Before doubtful measurements were set aside those were 25 of 29, 10 of 15 and, for three hosts, 6%. No formation energy was checked against a measurement. In r²SCAN+rVV10, and mostly in Mo and W dichalcogenides, a cell about twice as large moved formation energies and levels by 0.02 eV on average (under 1% of the mean energy or gap), though a shallow carrier's can move by 0.2. In that functional VASP repeated 49 formation energies to 0.02 eV on average (0.7% of their mean size), and 99 levels to under 0.01 eV (0.3% of the gap). In 59 cases from across this kind, a search with three times the starts found an HSE06 state that was over 0.1 eV lower (4% of a typical gap) at 10 of 195 charges, by up to 0.85 eV, though at none in a Mo or W dichalcogenide.", "definitions": "A defect counts as named while its guests stay near their sites and no other atom leaves its own by most of a bond. Other defects of the same atoms, such as swaps, weren't searched in full. Charge transition levels are thermodynamic, between the lowest shapes and spins found at each charge, and include the weakly screened energy of charging a sheet in vacuum. Of the band gaps, only the screened hybrid's and G₀W₀'s have that energy too, so a level just beyond another method's edge (a negative depth) can be inside a free sheet's gap. The screened hybrid's depths can be a few tenths of an eV too large, as its gap is mostly wider than G₀W₀'s and lacks spin–orbit coupling. A substrate or a dielectric would narrow the gap, and make donors and acceptors shallower. A carrier spreads over the cell if its mean weight on the outer half of the atoms is over 60% of that on all. A charge that is only such a carrier isn't counted, and a method that doesn't hold a charge has no value for its levels. A defect that is positive at mid-gap acts as a donor, and one that is negative as an acceptor, while a neutral one may still be a deep trap. There two charges are given where a level lies within 0.1 eV, and a neutral defect's spread carrier counts as given up. The screening length is 2π times the in-plane polarisability. One-electron levels are Kohn–Sham eigenvalues above that method's valence band, aligned by the far atoms with no charge correction. They're among the ten bands on either side of the last filled one, less those that spread over the cell. Without spin or spin–orbit coupling each holds two electrons. HSE06's solid reservoirs have r²SCAN+rVV10's cells, which are scaled to its own minimum unless they hold layers, chains or molecules. In a limit that is rich in one of the host's elements, the monolayer sets the other's, and no further compound is considered. A method in which the monolayer is unstable against its elements has no such limits. Heights count from the bent sheet, and nearest atoms are in Å from the defect's middle, with z along the normal. Moments are Hirshfeld's. A small v is a vacancy.", "notes": ["The functionals differ over magnetic metals, and HSE06 suits them least, so formation energies from metallic Cr are less sure, though the levels don't rest on that. In HSE06, r²SCAN+rVV10 and rev-vdW-DF2 that metal has 3.2, 2.4 and 0.7 μB, and a cohesion of 2.8, 3.7 and 4.3 eV an atom.", "Cr_W(+1) has opposed moments in HSE06, which favours them, so it may be a broken-symmetry stand-in for the true spin state.", "Cr_W(0) has opposed moments in HSE06, which favours them, so it may be a broken-symmetry stand-in for the true spin state. Its largest moment is 2.4 μB there, and 1.7 in r²SCAN+rVV10.", "Cr_W(0) ended with other moments in rev-vdW-DF2 than it started with.", "Cr_W(-1) has opposed moments in HSE06, which favours them, so it may be a broken-symmetry stand-in for the true spin state. Its largest moment is 2.4 μB there, and 1.8 in r²SCAN+rVV10.", "Cr_W(-1) ended with other moments in rev-vdW-DF2 than it started with.", "At the charge +2, HSE06 didn't hold a further hole at the defect.", "In HSE06 the level to the charge -2 lies well inside the conduction band, and isn't listed.", "In the screened hybrid the charge +1 is stable over less than 0.15 eV, which is within the method's error."], "host_values": {"lattice_constants_Å": {"HSE06": [3.285], "r²SCAN+rVV10": [3.297], "rev-vdW-DF2": [3.3]}, "bonds_in_HSE06_Å": {"W–S": [2.43]}, "band_gap_eV": {"HSE06": 1.38, "screened hybrid": 1.91, "r²SCAN+rVV10": 1.02, "rev-vdW-DF2": 1.01, "r²SCAN+rVV10 with spin–orbit coupling": 0.99}, "valence_band_from_the_vacuum_eV": {"HSE06": -5.89, "screened hybrid": -6.17, "r²SCAN+rVV10": -5.69, "rev-vdW-DF2": -5.74, "r²SCAN+rVV10 with spin–orbit coupling": -5.67}, "static_screening_length_in_r²SCAN+rVV10_Å": 41.2, "formation_energy_eV_per_formula_unit": {"HSE06": -2.58, "r²SCAN+rVV10": -2.39, "rev-vdW-DF2": -2.34}}, "formation_energy_when_neutral_eV": {"from bcc Cr and bcc W": {"HSE06": 1.53, "r²SCAN+rVV10": 0.98, "rev-vdW-DF2": 0.78}, "on the two limits": "They are lower bounds, since a guest's own compounds with the host's elements may form first, which can raise them by several eV.", "W-rich, with Cr from bcc Cr": {"HSE06": 1.53, "r²SCAN+rVV10": 0.98, "rev-vdW-DF2": 0.78}, "S-rich, with Cr from bcc Cr": {"HSE06": -1.06, "r²SCAN+rVV10": -1.41, "rev-vdW-DF2": -1.56}}, "charge_with_the_Fermi_level_at_mid_gap": {"HSE06": "0", "screened hybrid": "0", "r²SCAN+rVV10": "0", "rev-vdW-DF2": "0"}, "charges_stable_within_the_gap": {"HSE06": [0, -1], "screened hybrid": [1, 0, -1]}, "charge_transition_levels": [{"transition": "(+1/0)", "caution": "Some of these results are doubtful; see the notes after them.", "from_the_vacuum_eV": {"HSE06": -6.12, "screened hybrid": -6.1}, "above_the_valence_band_eV": {"HSE06": -0.23, "screened hybrid": 0.06}, "below_the_conduction_band_eV": {"HSE06": 1.61, "screened hybrid": 1.84}, "notes_on_the_results": {"caution": ["The defect overlaps its images, so this value depends on the cell's size."]}}, {"transition": "(0/-1)", "from_the_vacuum_eV": {"HSE06": -4.66, "screened hybrid": -4.63, "r²SCAN+rVV10": -4.61, "rev-vdW-DF2": -4.54, "r²SCAN+rVV10 with spin–orbit coupling": -4.61}, "above_the_valence_band_eV": {"HSE06": 1.23, "screened hybrid": 1.54, "r²SCAN+rVV10": 1.08, "rev-vdW-DF2": 1.2, "r²SCAN+rVV10 with spin–orbit coupling": 1.06}, "below_the_conduction_band_eV": {"HSE06": 0.15, "screened hybrid": 0.37, "r²SCAN+rVV10": -0.06, "rev-vdW-DF2": -0.19, "r²SCAN+rVV10 with spin–orbit coupling": -0.08}}], "agreement_of_the_methods": "HSE06, r²SCAN+rVV10 and rev-vdW-DF2 agree on the sign of the formation energy from the elements, and span 0.75 eV, or 49% of the largest. HSE06, screened hybrid, r²SCAN+rVV10 and rev-vdW-DF2 agree on its charge at mid-gap. From the vacuum, the 2 functionals' (+1/0) levels span 0.02 eV, or 1% of HSE06's gap. From the vacuum, the 4 functionals' (0/-1) levels span 0.12 eV, or 9% of HSE06's gap.", "states": [{"charge": 1, "method": "HSE06", "net_spin_μB": 1, "structure": "One Cr lies on a site of W, with 6 S at 2.41 Å and 6 W at 3.32 Å.", "largest_moments_μB": ["Cr 2.41", "W -0.20", "W -0.20", "W -0.20", "W -0.20", "W -0.20", "W -0.20"], "Bader_charges_e": ["Cr +1.27"], "one_electron_levels_in_the_gap_eV": {"HSE06": ["1.08 (×3): up, empty, 57% on W, 31% on S, 12% on Cr", "0.20: down, empty, 58% on W, 38% on S"]}, "charge_correction_eV": 0.69, "nearest_atoms": ["Cr 0.00 0.00 0.00", "S -1.65 -0.95 1.48", "S -1.65 -0.95 -1.48", "S 0.00 1.90 1.48", "S 0.00 1.90 -1.48", "S 1.65 -0.95 1.48", "S 1.65 -0.95 -1.48", "W -1.68 -2.86 0.00", "W 3.32 -0.02 0.00", "W 1.64 2.88 0.00", "W -3.32 -0.02 0.00", "W -1.64 2.88 0.00", "W 1.68 -2.86 0.00"]}, {"charge": 0, "method": "HSE06", "net_spin_μB": 0, "structure": "One Cr lies on a site of W, with 6 S at 2.40 Å and 6 W at 3.32 Å.", "largest_moments_μB": ["Cr 2.37", "W -0.28", "W -0.28", "W -0.28", "W -0.27", "W -0.27", "W -0.27"], "Bader_charges_e": ["Cr +1.27"], "one_electron_levels_in_the_gap_eV": {"HSE06": ["1.19: up, empty, 70% on W, 25% on S", "1.22 (×2): up, empty, 51% on W, 33% on S, 16% on Cr"], "r²SCAN+rVV10 with spin–orbit coupling": ["0.75: empty", "0.87: empty", "0.94: empty"]}, "nearest_atoms": ["Cr 0.00 0.00 0.00", "S 0.00 1.89 1.48", "S 0.00 1.89 -1.48", "S 1.64 -0.95 1.48", "S -1.64 -0.95 1.48", "S -1.64 -0.95 -1.48", "S 1.64 -0.95 -1.48", "W -1.65 2.88 0.00", "W 3.32 -0.01 0.00", "W 1.65 2.88 0.00", "W -1.67 -2.87 0.00", "W 1.67 -2.87 0.00", "W -3.32 -0.01 0.00"], "next_states_found": [{"higher_by_eV": {"HSE06": 0.41}, "net_spin_μB": 2, "structure": "One Cr lies 0.14 Å sideways from a site of W, with 6 S at 2.38 (×2) and 2.43 (×4) Å and 6 W at 3.22 (×2), 3.31 (×2) and 3.48 (×2) Å."}]}, {"charge": -1, "method": "HSE06", "net_spin_μB": 1, "structure": "One Cr lies 0.12 Å sideways from a site of W, with 6 S at 2.38 (×2) and 2.41 (×4) Å and 6 W at 3.23 (×2), 3.30 (×2) and 3.45 (×2) Å.", "largest_moments_μB": ["Cr 2.41", "W -0.25", "W -0.25", "W -0.24", "W -0.24", "S -0.08", "S -0.08"], "Bader_charges_e": ["Cr +1.30"], "one_electron_levels_in_the_gap_eV": {"HSE06": ["0.53: up, filled, 57% on W, 33% on S, 10% on Cr", "1.28: up, empty, 68% on W, 26% on S, 7% on Cr", "0.26: down, filled, 58% on W, 36% on S, 6% on Cr"], "r²SCAN+rVV10 with spin–orbit coupling": ["0.21: filled", "0.61: filled", "0.93: empty"]}, "charge_correction_eV": 0.73, "nearest_atoms": ["Cr 0.00 0.00 0.00", "S -0.12 1.91 1.46", "S -0.12 1.91 -1.46", "S -1.72 -0.85 1.46", "S -1.72 -0.85 -1.46", "S 1.60 -0.92 1.50", "S 1.60 -0.93 -1.51", "W 3.23 0.02 0.00", "W 1.59 -2.81 0.00", "W 1.52 2.93 0.00", "W -1.77 -2.78 0.00", "W -3.44 0.11 0.00", "W -1.82 2.93 0.00"], "next_states_found": [{"higher_by_eV": {"HSE06": 0.48}, "net_spin_μB": 3, "structure": "One Cr lies 0.13 Å sideways from a site of W, with 6 S at 2.39 (×2), 2.42 (×2) and 2.46 (×2) Å and 6 W at 3.20, 3.23, 3.36, 3.42 (×2) and 3.46 Å."}]}], "run_times": ["r²SCAN+rVV10 single point in our DFT code (48 atoms): 14 s on 4 vCPUs (AMD EPYC).", "r²SCAN+rVV10 rough relaxations of the search, up to eight in turn, in our DFT code, 18 runs (48 atoms): 44 to 1,515 s each on 4 vCPUs (AMD EPYC 9755).", "relaxations with a learned potential, and not DFT (48 atoms): 4 s on one shared H100.", "r²SCAN+rVV10 single point in our DFT code, 5 runs (108 atoms): 31 to 131 s each on 16 vCPUs (AMD EPYC, AMD EPYC 9755, Intel Xeon).", "r²SCAN+rVV10 relaxation in our DFT code, 10 runs (108 atoms): 142 to 298 s each on 16 vCPUs (AMD EPYC 9755, Intel Xeon 6975P-C).", "HSE06 single point in our DFT code (108 atoms): 100 s on 16 vCPUs (AMD EPYC).", "HSE06 relaxation in our DFT code, 10 runs (108 atoms): 12 to 32 s each on one H100.", "HSE06 search for a lower electronic state in our DFT code, 4 runs (108 atoms): 35 to 50 s each on one H100.", "screened hybrid single point in our DFT code (108 atoms): 735 s on 16 vCPUs (AMD EPYC).", "screened hybrid single point with a search for a lower electronic state in our DFT code, 4 runs (108 atoms): 68 to 82 s each on one H100.", "rev-vdW-DF2 single point in our DFT code (108 atoms): 43 s on 16 vCPUs (Intel Xeon).", "rev-vdW-DF2 relaxation with a search for a lower electronic state in our DFT code, 4 runs (108 atoms): 231 to 309 s each on 16 vCPUs (AMD EPYC 9755).", "r²SCAN+rVV10 search for a lower electronic state in our DFT code, 3 runs (108 atoms): 402 to 431 s each on 16 vCPUs (AMD EPYC 9755).", "r²SCAN+rVV10 spin–orbit single point in our DFT code (108 atoms): 14 s on one H100.", "r²SCAN+rVV10 spin–orbit single point with a search for a lower electronic state in our DFT code, 3 runs (108 atoms): 29 to 35 s each on one H100."]}